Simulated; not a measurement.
{"formula": "Sr4AsP2", "space_group": "I-42d", "property": "relaxed structure and formation energy", "method": {"name": "r²SCAN+rVV10", "program": "dft"}, "notes": ["A learned potential took the relaxation's first steps, and DFT finished it. No distortion of lower symmetry was looked for, except any that an order of spins or orbitals brings, so the crystal may be unstable against one.", "The hull is built from a list of measured and predicted phases of these elements, in the same method. Most of those were relaxed by a learned potential and then loosely by DFT, which in a few left the potential's cell as it was.", "The states at the Fermi level are averaged over about 0.1 eV.", "Our list of phases has no other structure of this formula, so none was compared."], "structure": {"cell": {"a": 9.293, "c": 9.258}, "sites": [["Sr", "16e", 0.0706, 0.1783, 0.3078], ["As", "4a", 0, 0, 0], ["P", "8d", 0.3743, 0.25, 0.125]], "relaxed_in": "r²SCAN+rVV10", "before_relaxation": {"source": "a calculated one from the Alexandria database", "space_group": "I-42d", "cell": {"a": 9.383, "c": 9.323}, "sites": [["Sr", "16e", 0.0688, 0.1796, 0.3098], ["As", "4a", 0, 0, 0], ["P", "8d", 0.3743, 0.25, 0.125]]}}, "values": {"formation_energy_eV_per_atom": -1.262, "energy_above_hull_meV_per_atom": 59, "cohesive_energy_eV_per_atom": 3.82, "band_gap_eV": 0.0, "states_at_fermi_level_per_eV_per_atom": 0.91, "unenhanced_sommerfeld_coefficient_mJ_per_K2_per_mol_of_atoms": 2.13, "density_g_per_cm3": 4.05, "volume_Å3_per_atom": 28.55, "magnetic_order": "none", "dimensions_of_bonding": 3, "is_polar": false, "nearest_neighbours_Å": {"Sr–P": 3.05, "Sr–As": 3.11}, "neighbours": {"Sr": "4 P at 3.05 to 3.36 Å and 2 As at 3.11 and 3.36 Å [SrP₄As₂ octahedron, angles 80 to 108°]", "As": "8 Sr (4 at 3.11 and 4 at 3.36 Å)", "P": "8 Sr at 3.05 to 3.36 Å"}, "shortest_distances_of_other_pairs_Å": {"Sr–Sr": 3.56}, "lowest_mixture_of_other_formulas": [{"formula": "Sr5P4", "space_group": "Cmce", "share_of_atoms": 0.643, "formation_energy_eV_per_atom": -1.302, "structure_is_by_analogy": true}, {"formula": "Sr3As2", "space_group": "Pnma", "share_of_atoms": 0.357, "formation_energy_eV_per_atom": -1.357, "structure_is_by_analogy": true}], "energy_above_that_mixture_meV_per_atom": 59}, "notes_on_the_results": {"notes": ["Through its 2 As and 4 P, Sr shares faces with 5 Sr, edges with 6 Sr, and corners with 15 Sr (Sr–P/As–Sr 131 to 162°).", "The formation energy is relative to fcc Sr (ferromagnetic in r²SCAN+rVV10, unlike the real metal; the moments lower that metal by about 8 meV per Sr atom), grey As and black P (measured enthalpies usually start from red P or else from white P, which lies higher).", "No lower state came from starting with parallel or opposed spins."], "on_the_method": {"known_error": "On compounds with a large volume per atom in our tests, it missed measured formation enthalpies by 0.06 eV per atom and volumes by 1.7% on average. Its competing phases and elements may have used any of our builds. Put on one zero, their energies agreed within 0.13 meV per atom in nine of ten, but about one magnetic run in fifty ended in another state."}}, "run_times": {"relaxation_and_ground_state": ["The learned potential PET-MAD, first guess at the structure, which DFT may not use (14 atoms): 15 s on 4 vCPUs (AMD EPYC).", "r²SCAN+rVV10 single point, 3 runs (14 atoms): from 19 s (5×5×5 k-mesh, light settings) to 26 s (3×3×3 k-mesh, spin-polarised) on 4 vCPUs (AMD EPYC), summing to 65 s.", "r²SCAN+rVV10 single point, 5 runs: from 11 s (14 atoms, 5×5×5 k-mesh, spin-polarised, light settings) to 32 s (28 atoms, 64 k-points, spin-polarised, light settings) on 16 vCPUs (AMD EPYC), summing to 82 s.", "r²SCAN+rVV10 relaxation (14 atoms, 5×5×5 k-mesh, 4 steps): 14 s on 16 vCPUs (AMD EPYC).", "r²SCAN+rVV10 single point with band energies (14 atoms, 5×5×5 k-mesh, bands at 59 k-points): 13 s on 16 vCPUs (AMD EPYC).", "Together these used 34 vCPU-minutes."]}}